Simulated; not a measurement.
{"formula": "Hf2Ti4In2N", "space_group": "I4/mmm", "property": "orbital make-up of the electronic states", "method": {"name": "r²SCAN, with Löwdin's projections of the states", "program": "our DFT code", "known_error": "In our tests on 61 crystals, our DFT code and VASP agreed within 0.05 eV on a centre and 1 point on a share nine times in ten, but another choice of orbitals often changes a share by 10 to 60% of itself, and typically moves a centre by 0.1 eV, or by 0.3 for an early metal's d and 0.7 for a metal's p."}, "notes": ["Our DFT code projects the states on free atoms' orbitals, made orthogonal by Löwdin's method, and our own script averages over energy, so counts and shares are approximate.", "A shell's centre is the mean energy of the middle 80% of its filled states, over all its element's atoms, and its marks are the means around their 10% and 90% points. Its count includes its share of the bonds, so a formally empty shell has one too.", "What a shell has below the lowest energy that is counted, as in the 2s bands of N, O and F, is left out, so its count can be short.", "Energies are from the Fermi level, and states are counted down to −12 eV, or −17 for In 5s. A shell may have gaps between its marks, so its centre is a mean and needn't be a level. Weight in a distant band can pull a mark far out, and the centre too.", "Densities of states are of both spins, and are converged to about 5%, except beside narrow peaks and in dips. Those at the Fermi level are averaged over about 0.1 eV, so beside a steep edge they take in its tail.", "The rest of the states lies in shells that aren't named, such as most elements' outer s, or in no orbital, as between the atoms. Most metals' empty p shells aren't projected on, so their neighbours' counts and shares take in part of that weight.", "These states are calculated without spin–orbit coupling, which would split Hf 5d and In 5p.", "The remaining notes are on the crystal's structure and ground state.", "r²SCAN can give a metal moments that are too large, or that the real one lacks, and can choose the wrong order."], "caution": "The crystal's structure or ground state is in some doubt; see the notes after the results.", "structure": {"cell": {"a": 6.226, "c": 8.099}, "sites": [["Hf", "4e", 0, 0, 0.2771], ["Ti", "8h", 0.2405, 0.2405, 0], ["In", "4d", 0, 0.5, 0.25], ["N", "2a", 0, 0, 0]], "relaxed_in": "r²SCAN", "starting_structure": "a calculated one from the Alexandria database"}, "values": {"filled_shells": {"Hf 5d": {"electrons_per_atom": 3.0, "centre_eV": -1.83, "lower_mark_eV": -5.4, "upper_mark_eV": -0.3}, "Ti 3d": {"electrons_per_atom": 2.8, "centre_eV": -1.38, "lower_mark_eV": -4.5, "upper_mark_eV": -0.2}, "In 5s": {"electrons_per_atom": 1.1, "centre_eV": -6.42, "lower_mark_eV": -7.6, "upper_mark_eV": -4.0}, "In 5p": {"electrons_per_atom": 2.6, "centre_eV": -2.44, "lower_mark_eV": -4.8, "upper_mark_eV": -1.1}, "N 2p": {"electrons_per_atom": 4.2, "centre_eV": -5.13, "lower_mark_eV": -6.0, "upper_mark_eV": -2.6}}, "states_at_the_fermi_level_per_eV_per_atom": 0.74, "mean_states_per_eV_per_atom_in_ranges_from_the_fermi_level": {"−1.5 to 0 eV": 0.87, "−0.3 to 0 eV": 0.76, "0 to 0.3 eV": 0.42, "0 to 1.5 eV": 0.82}, "shares_at_the_fermi_level_percent": {"Ti 3d": 70, "Hf 5d": 19, "In 5p": 4, "N 2p": 1, "the rest": 5}, "states_at_the_fermi_level_per_eV_per_atom_of_its_element": {"Hf 5d": 0.64, "Ti 3d": 1.15, "In 5s": 0.012, "In 5p": 0.14, "N 2p": 0.094}}, "ground_state": {"method": "r²SCAN", "program": "our DFT code", "energy_above_hull_meV_per_atom": 54, "magnetic_order": "antiferromagnetic"}, "notes_on_the_results": {"notes": ["Within 1.5 eV of the Fermi level the density of states, per eV and atom and averaged over about 0.1 eV, is highest (1.27) at −0.40 eV. It stays above half of that from −1.03 to +0.08 eV. Within 1.5 eV of the Fermi level it is lowest (0.28) at +0.25 eV.", "The remaining notes are on the crystal's structure and ground state.", "In its magnetic order, a distortion strains the crystal by up to 1.1% and shifts atoms by up to 0.03 Å, which is averaged out in the structure that is given."]}, "run_times": {"this_property": ["Our DFT code, r²SCAN single point with density of states (18 atoms, 196 k-points, 1,183-point k-mesh for the density of states, spin-polarised): 6.0 min on 16 vCPUs (AMD EPYC)."]}}